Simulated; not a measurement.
{"series": "one dangling bond's passivants (at H182, a dangling bond on C, backed by three Si (a C adatom over a second-layer C)) in a stack of SiO₂ on the polar faces of 4H-SiC (model 2), by the passivant", "what_changes": "the passivant", "about": "These values are gathered from the members' own records, and the series may have further members that aren't given here. A pair of members is compared in the methods that have both. The methods disagree on it if two put it in opposite orders, each by more than any stated margin, and it's otherwise too close to tell if one is within that margin. Signs are counted likewise. A percentage is null where the mean size is within the margin. Agreement between methods doesn't show that they're right.", "quantities": [{"quantity": "the binding energy against the free atoms or radicals, in eV, with the Fermi level at mid-gap in 4H-SiC", "methods_and_checks": ["Plane-wave PAW DFT, with waves that fade out about a cutoff of 510 eV and end at 561, the one k-point (¼, ¼, ¼) and 0.01 eV of Gaussian smearing. The meta-GGA r²SCAN and the screened hybrid HSE06 each relaxed all the atoms, at a fixed lattice. The learned potential PET-MAD proposed the forms. Each defect is in its lowest held charge, and a group such as OH is whole unless a note says otherwise. A layer's band edges are calculated apart, in the same functional on a k-mesh, and lined up by the potential at its inner atoms. They are the bulk material's, and lack a thin layer's confinement, though a monolayer's are those of the lone sheet. A crystal's have r²SCAN's shift from spin–orbit coupling, which nothing else has, and a glass's lie in the tails of its bands. Against 10 measured activation energies of H₂'s reaction with dangling bonds and of the H's loss, with zero-point terms, HSE06 was 0.35 eV off on average (16% of their size). That missed our marks, but beat predicting no change between like cases. The others' mean misses were: HISS 0.36 eV (17%), r²SCAN 0.39 eV (18%). At the Si and Ge of a channel, its barriers counted from H₂ in the gas were on average 0.33 eV too low (21%), and its energies to free an H atom 0.48 eV too high (18%). Some of the measured barriers count from H₂ dissolved in the oxide, which could move that first error by 0.1 eV (6%) either way. Those are all in Si, SiGe, SiC or SiO₂, and no other material's, passivant's or step's energy was checked. r²SCAN's anharmonic X–H stretches were on average 2.6% from 12 measured ones, some of them on free surfaces. That failed our check, as it did no better between like cases than predicting no change. Against 10 measured levels of dangling bonds at Si and SiC under SiO₂, HSE06 was 0.58 eV off on average (28% of the gap). That failed our check, as it did no better between like cases than predicting no change. On Si its +1/0 levels were on average 0.31 eV too low (28%), and its 0/−1 levels 0.13 eV too high (12%). On SiC those of a C adatom over a second-layer C, which may not be the measured centre, were 2.01 eV too high (62%). On the hollow site, which was tried afterwards, its +1/0 level was 0.43 eV too low (13%), and its 0/−1 level 0.92 eV too high (28%). Against 46 measured levels of main-group defects in bulk crystals, placed in the middle of such stacks' channels, HSE06 gave a value for 43, and was 0.13 eV off on average (7% of the gap). That missed our marks, but beat predicting no change between like cases. Against 24 measured levels of transition metals placed likewise, HSE06 was 0.18 eV off on average (13% of the gap). That passed our check. Against 9 measured levels in insulators, which are less surely assigned, HSE06 gave a value for 7, and was 0.54 eV off on average (8% of the insulator's calculated gap), mostly too low. That missed our marks, but beat predicting no change between like cases. Against 36 measured valence offsets at insulators, HSE06 was 0.73 eV off on average (36% of their size), mostly too low. That missed our marks, but beat predicting no change between like cases. HSE06's isotropic hyperfine couplings were a median of 22% from 9 measured ones. That missed our marks, but beat predicting no change between like cases. For SiO₂ on the polar faces of 4H-SiC (model 2), the HSE06 barrier for holes from 4H-SiC into amorphous SiO₂, at its (0001) face, is 0.59 eV (21%) under the median of 4 laboratories' measurements, which span 1.1 eV. For SiO₂ on the polar faces of 4H-SiC (model 2), the HSE06 barrier for electrons from the valence edge of 4H-SiC into amorphous SiO₂, at its (0001) face, is 0.77 eV (13%) under one laboratory's measurement. On SiO₂ on the polar faces of 4H-SiC (model 2): The disorder of so small a cell leaves a built-in field of about 0.6 V/nm in the film, in HSE06, which shifts its levels with depth."], "members": [{"member": "F", "note": "At mid-gap HSE06 has the charge +1 when bare, and 0 with the passivant. The stack was built round an H atom at this site, so a larger passivant may have less room than one that was there as the insulator grew.", "HSE06": 3.82, "HISS": 3.73, "r²SCAN": 4.05}, {"member": "H", "note": "At mid-gap HSE06 has the charge +1 when bare, and 0 with the passivant. With the passivant: In HSE06's charge +2 and +1 every held start rebonded, so that the defect left the site at which it was made, or spread into the glass. A level to a charge that stayed includes that rearrangement, which needn't be undone when the carrier returns.", "HSE06": 3.72, "HISS": 3.67, "r²SCAN": 3.86}], "agreement": {"margin": 0.05, "all methods": {"on_each_member's_sign": {"agree": 2, "disagree": 0}, "on_each_pair's_order": {"agree": 1, "disagree": 0}}, "HISS against HSE06": {"on_each_member's_sign": {"agree": 2, "disagree": 0}, "on_each_pair's_order": {"agree": 1, "disagree": 0}, "mean_difference": -0.07, "mean_absolute_difference_as_percent_of_the_mean_size": 1.9, "mean_absolute_difference_in_changes_between_members_as_percent_of_their_mean_size": 40.0}, "r²SCAN against HSE06": {"on_each_member's_sign": {"agree": 2, "disagree": 0}, "on_each_pair's_order": {"agree": 1, "disagree": 0}, "mean_difference": 0.185, "mean_absolute_difference_as_percent_of_the_mean_size": 4.9, "mean_absolute_difference_in_changes_between_members_as_percent_of_their_mean_size": 90.0}}}, {"quantity": "the energy that passivation takes up, in eV, with atoms exchanged with their elements and the Fermi level at mid-gap in 4H-SiC", "methods_and_checks": ["Plane-wave PAW DFT, with waves that fade out about a cutoff of 510 eV and end at 561, the one k-point (¼, ¼, ¼) and 0.01 eV of Gaussian smearing. The meta-GGA r²SCAN and the screened hybrid HSE06 each relaxed all the atoms, at a fixed lattice. The learned potential PET-MAD proposed the forms. Each defect is in its lowest held charge, and a group such as OH is whole unless a note says otherwise. A layer's band edges are calculated apart, in the same functional on a k-mesh, and lined up by the potential at its inner atoms. They are the bulk material's, and lack a thin layer's confinement, though a monolayer's are those of the lone sheet. A crystal's have r²SCAN's shift from spin–orbit coupling, which nothing else has, and a glass's lie in the tails of its bands. Against 10 measured activation energies of H₂'s reaction with dangling bonds and of the H's loss, with zero-point terms, HSE06 was 0.35 eV off on average (16% of their size). That missed our marks, but beat predicting no change between like cases. The others' mean misses were: HISS 0.36 eV (17%), r²SCAN 0.39 eV (18%). At the Si and Ge of a channel, its barriers counted from H₂ in the gas were on average 0.33 eV too low (21%), and its energies to free an H atom 0.48 eV too high (18%). Some of the measured barriers count from H₂ dissolved in the oxide, which could move that first error by 0.1 eV (6%) either way. Those are all in Si, SiGe, SiC or SiO₂, and no other material's, passivant's or step's energy was checked. r²SCAN's anharmonic X–H stretches were on average 2.6% from 12 measured ones, some of them on free surfaces. That failed our check, as it did no better between like cases than predicting no change. Against 10 measured levels of dangling bonds at Si and SiC under SiO₂, HSE06 was 0.58 eV off on average (28% of the gap). That failed our check, as it did no better between like cases than predicting no change. On Si its +1/0 levels were on average 0.31 eV too low (28%), and its 0/−1 levels 0.13 eV too high (12%). On SiC those of a C adatom over a second-layer C, which may not be the measured centre, were 2.01 eV too high (62%). On the hollow site, which was tried afterwards, its +1/0 level was 0.43 eV too low (13%), and its 0/−1 level 0.92 eV too high (28%). Against 46 measured levels of main-group defects in bulk crystals, placed in the middle of such stacks' channels, HSE06 gave a value for 43, and was 0.13 eV off on average (7% of the gap). That missed our marks, but beat predicting no change between like cases. Against 24 measured levels of transition metals placed likewise, HSE06 was 0.18 eV off on average (13% of the gap). That passed our check. Against 9 measured levels in insulators, which are less surely assigned, HSE06 gave a value for 7, and was 0.54 eV off on average (8% of the insulator's calculated gap), mostly too low. That missed our marks, but beat predicting no change between like cases. Against 36 measured valence offsets at insulators, HSE06 was 0.73 eV off on average (36% of their size), mostly too low. That missed our marks, but beat predicting no change between like cases. HSE06's isotropic hyperfine couplings were a median of 22% from 9 measured ones. That missed our marks, but beat predicting no change between like cases. For SiO₂ on the polar faces of 4H-SiC (model 2), the HSE06 barrier for holes from 4H-SiC into amorphous SiO₂, at its (0001) face, is 0.59 eV (21%) under the median of 4 laboratories' measurements, which span 1.1 eV. For SiO₂ on the polar faces of 4H-SiC (model 2), the HSE06 barrier for electrons from the valence edge of 4H-SiC into amorphous SiO₂, at its (0001) face, is 0.77 eV (13%) under one laboratory's measurement. On SiO₂ on the polar faces of 4H-SiC (model 2): The disorder of so small a cell leaves a built-in field of about 0.6 V/nm in the film, in HSE06, which shifts its levels with depth."], "members": [{"member": "F", "note": "At mid-gap HSE06 has the charge +1 when bare, and 0 with the passivant. The stack was built round an H atom at this site, so a larger passivant may have less room than one that was there as the insulator grew.", "HSE06": -3.04, "HISS": -3.08, "r²SCAN": -3.19}, {"member": "H", "note": "At mid-gap HSE06 has the charge +1 when bare, and 0 with the passivant. With the passivant: In HSE06's charge +2 and +1 every held start rebonded, so that the defect left the site at which it was made, or spread into the glass. A level to a charge that stayed includes that rearrangement, which needn't be undone when the carrier returns.", "HSE06": -1.45, "HISS": -1.4, "r²SCAN": -1.53}], "agreement": {"margin": 0.05, "all methods": {"on_each_member's_sign": {"agree": 2, "disagree": 0}, "on_each_pair's_order": {"agree": 1, "disagree": 0}}, "HISS against HSE06": {"on_each_member's_sign": {"agree": 2, "disagree": 0}, "on_each_pair's_order": {"agree": 1, "disagree": 0}, "mean_difference": 0.005, "mean_absolute_difference_as_percent_of_the_mean_size": 2.0, "mean_absolute_difference_in_changes_between_members_as_percent_of_their_mean_size": 5.7}, "r²SCAN against HSE06": {"on_each_member's_sign": {"agree": 2, "disagree": 0}, "on_each_pair's_order": {"agree": 1, "disagree": 0}, "mean_difference": -0.115, "mean_absolute_difference_as_percent_of_the_mean_size": 5.1, "mean_absolute_difference_in_changes_between_members_as_percent_of_their_mean_size": 4.4}}}]}